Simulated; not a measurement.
{"property": "binding of a point defect to a dislocation", "host": "GaAs", "host_structure": "zinc-blende", "dislocation": "90° Shockley partial", "burgers_vector": "1/6⟨112⟩, 2.31 Å long", "line": "⟨110⟩", "glide_plane": "{111}", "core": "As core", "form": "glide set, with the double-period reconstruction", "defect": "S in place of As", "series": ["Substitutes for As, and its vacancy, at the 90° Shockley partial (As core; double period) in GaAs, by defect", "S in place of As at the dislocations of GaAs, by dislocation"], "definition": "The defect's energy in the perfect crystal less that at its best place found at the core, each over the same cell without it, so that a positive value means attraction. The defect is defined by the atoms added and removed, and may take any shape. The main value has the Fermi level at the middle of each method's own gap, and on each side the charge that HSE06 makes stable there, among those found. The cores' own bands keep their filling.", "cell": "A periodic cell of 576 atoms, 16.0 Å long along the line, has two straight dislocations of opposite sign, joined by a ribbon of intrinsic stacking fault. Each lies 20 Å from the nearest other, and the cell was strained to cancel its mean stress, except along the line. The two cores are chemically unlike, and can carry opposite charges, which shifts each one's electrostatic potential. One dislocation takes the defect.", "method": "Plane-wave PAW DFT in our DFT code, at 0 K, with no vibrations or spin–orbit coupling. Every run has a cutoff of 330 eV (the middle of its fade, and below the program's default for many elements), with our DFT code's larger frozen core for As, and Gaussian smearing of 0.01 eV. r²SCAN relaxed the structures, at its own lattice. The values in HSE06 and a dielectric-dependent r²SCAN hybrid (8.6% exact exchange, which is 1/ε∞ in r²SCAN) are single points on those. Each supercell's energy follows our DFT code's search for lower electronic states, magnetic ones included. The reference is a perfect supercell of 576 atoms with the same length along the line. Forces are under 0.02 eV/Å, at the k-point (¼, ¼, ¼). Charged cells have Kumagai and Oba's correction, with r²SCAN's static permittivity (a mean of 13.7), and the two cells are aligned by the potential at the atoms farthest from the cores. A charge counts only where our own test finds its carriers bound to the defect, and not spread through the cell or along a core. A carrier that only a hybrid's own relaxation would trap is missed.", "search": "At the core the learned potential PET-MAD made 64 relaxations, from unlike sites and from random leaps. At each charge of the main search another learned potential relaxed 44 starts. DFT relaxed 33 structures: the lowest of those and some sites picked for their strain or bonding, and at other charges its own lowest and some with a bond opened, and some from forms that were found for like defects or in other cells. The perfect crystal was searched likewise, with 3 in DFT.", "known_errors": "This kind of calculation missed its small check against measurements. In Si, r²SCAN binds neutral O 44% and neutral B 90% more strongly than measured, and neutral Au 53% more weakly, though measurements average over sites. A weaker check of sites, mostly against images of nitride alloys, passed with 9 of 10: in eight cases in GaN, AlN and diamond (four from one experiment) r²SCAN puts the solute on the observed side of the core, as its size alone would, and in GaN it picks the dislocation that gathers more Al, but not the one that gathers more Mg. Binding energies in other hosts, and the charge levels, are unchecked. In 15 repeats, a cell with 1.8 times the atoms changed r²SCAN's binding by 0.025 eV (3%) on average, and by up to 0.08 eV (20%) for a charged dopant in GaAs. In 5, a longer line changed it by 0.016 eV (1%) on average. In 29 random cases, two searches from different seeds, one twice as wide and neither with exchanges of atoms, gave main values within 0.05 eV in 25. For a vacancy and an interstitial in SiC they differed by 0.6 and 0.7 eV (19 and 66%). In 6 cases the energy at some charge differed by over 0.1 eV, so the other charges and the levels are less sure. On 67 bindings in 14 semiconductors, r²SCAN in VASP differed by 0.024 eV (2%) on average, and at most by 0.18 eV (43%), for Cu in InP. That leaves out five in which VASP ended in another spin state, and those in which it gave no value. In 58 tests of r²SCAN, PBEsol and RPBE on small cells, these settings gave forces within 0.5% of those at 600 eV with the default cores.", "doubts": ["A charged defect's binding here includes the electrostatic potential of a charged line, which depends on the distance to the other core, and in a real crystal on its screening.", "Some of these results are doubtful; see the notes after them."], "charge": {"at_the_core": -1, "in_the_perfect_crystal": 1}, "binding_energy_eV": {"r²SCAN": 0.93, "HSE06": 0.84, "dielectric-dependent r²SCAN hybrid": 0.97}, "agreement": "All find attraction. They span 0.13 eV, or 14% of their mean size.", "by_charge": {"+1": {"r²SCAN at the core": "4 Ga at 2.38–2.47 Å, 0.0 μB", "r²SCAN in the perfect crystal": "4 Ga at 2.49 Å, 0.0 μB", "binding_eV": {"r²SCAN": 0.09, "HSE06": 0.09}}, "0": {"r²SCAN at the core": "4 Ga at 2.41–2.46 Å, 1.0 μB, and metastable, as freeing carriers to a band gains 0.41 eV", "r²SCAN in the perfect crystal": "leaves electrons in a band"}, "−1": {"r²SCAN at the core": "3 Ga at 2.33–2.41 Å, 0.0 μB", "r²SCAN in the perfect crystal": "leaves electrons in a band"}, "−2": {"r²SCAN at the core": "3 Ga at 2.32–2.39 Å, 1.0 μB, but not stable while the clean core is neutral, so the core itself may hold these carriers", "r²SCAN in the perfect crystal": "not calculated"}, "−3": {"r²SCAN at the core": "3 Ga at 2.34–2.39 Å, 0.0 μB, but not stable while the clean core is neutral, so the core itself may hold these carriers", "r²SCAN in the perfect crystal": "not calculated"}}, "charge_levels": {"about": "Transitions between the charges that count, in eV above the perfect crystal's valence edge, so with no shallow, hydrogen-like ones. HSE06 has only the charges that r²SCAN makes stable, or nearly so, in or near its gap, at the core or in the crystal. The core's are given only within the window in which the clean core stays neutral, as judged by the clean array's bands and by opening a bond to trap two carriers. Here it's narrowed by a deeper trap, which separate runs found by relaxing a guest's charged form without the guest.", "r²SCAN": {"crystal's_gap": 0.96, "in_the_perfect_crystal": "none found", "window": [0.2, 0.51], "at_the_core": "none found", "binding_eV_with_the_Fermi_level_at_the_window's_ends": [0.37, 0.99]}, "HSE06": {"crystal's_gap": 1.36, "in_the_perfect_crystal": "none found", "window": [0.25, 0.78], "at_the_core": {"+1/−1": 0.3}, "binding_eV_with_the_Fermi_level_at_the_window's_ends": [0.09, 1.06]}}, "by_place": {"about": "r²SCAN's binding at each unlike place that it relaxed, with the charge +1 there and in the perfect crystal. It leaves out 3 where the defect didn't hold that charge or the other dislocation changed, which may be lower.", "columns": ["x from the core's middle (Å)", "y", "the clean site's volume (% over the crystal's)", "nearest atoms", "binding (eV)"], "rows": [[-2.1, -3.8, -6.0, "4 Ga at 2.38–2.47 Å", 0.09], [1.3, -3.8, -5.2, "4 Ga at 2.40–2.47 Å", -0.01], [-9.1, 9.5, 0.2, "4 Ga at 2.48–2.49 Å", -0.01, "between the dislocations"], [1.3, -3.8, -4.6, "4 Ga at 2.40–2.56 Å", -0.03], [0.4, 2.9, 6.9, "4 Ga at 2.46–2.80 Å", -0.38]]}, "structures_in_r²SCAN": {"about": "Of the main states. Atoms are given in Å from the guest, with z along the line, and at the core y normal to {111}. The crystal's nearest neighbours are 2.45 Å apart. A Löwdin charge depends on its basis, and suits only a comparison of the two places.", "clean_core": {"period_ang": 8.02, "in_8.02_ang_of_line": {"rings_of_3_4_5_or_7_atoms": {"5": 4, "7": 8}, "atoms_without_their_four_usual_neighbours": {"As bonded to 1 As and 3 Ga": 4}}, "shortest_and_longest_bonds_ang": {"Ga–As": [2.39, 2.58], "As–As": [2.51, 2.51]}, "least_and_greatest_bond_angle_deg": [94, 133]}, "at_the_core": {"ang_from_the_core's_middle": 0.7, "side": "the extra half-plane's (compressed)", "clean_site's_Voronoi_volume_percent_over_the_crystal's": 1.9, "clean_site's_neighbours": {"As": 1, "Ga": 3}, "electron's_potential_energy_at_the_clean_site_over_the_far_atoms'_eV": -0.8, "nearest_atoms": "3 Ga at 2.33–2.41 Å", "ang_off_its_site": 0.77, "host_atoms_that_moved_over_0.3_bonds": 4, "Lowdin_charge_e": -0.17, "moment_added_to_the_cell_muB": 0.0, "charge_correction_eV": 0.05, "atoms": ["S 0.00 0.00 0.00", "Ga -0.94 0.93 -1.92", "Ga -0.17 -2.34 -0.03", "Ga -0.96 0.91 2.01", "As 2.68 0.11 1.80", "As -3.28 0.11 1.83", "As 0.90 -3.14 2.00", "As -0.30 3.30 1.92", "As 1.01 -3.13 -2.03", "As -3.25 0.15 -2.12", "As 0.17 0.10 -3.90", "As -0.40 3.36 -2.02", "As -2.43 -3.17 -0.11", "Ga 3.97 0.89 -0.13", "Ga 3.17 -2.26 1.90"]}, "in_the_perfect_crystal": {"nearest_atoms": "4 Ga at 2.49 Å", "ang_off_its_site": 0.0, "host_atoms_that_moved_over_0.3_bonds": 0, "Lowdin_charge_e": -0.1, "moment_added_to_the_cell_muB": 0.0, "charge_correction_eV": 0.06, "atoms": ["S 0.00 0.00 0.00", "Ga 2.34 0.83 0.00", "Ga -1.17 0.83 2.03", "Ga 0.00 -2.49 0.00", "Ga -1.17 0.83 -2.03", "As -1.15 3.27 1.99", "As -1.15 3.27 -1.99", "As 2.29 3.27 0.00", "As -3.47 -0.01 1.99", "As -3.47 -0.01 -1.99", "As 3.45 -0.01 -2.01", "As 3.45 -0.01 2.01", "As 1.16 -3.25 2.01", "As 1.16 -3.25 -2.01", "As -2.32 -3.25 0.00", "As 0.01 -0.01 4.00", "As 0.01 -0.01 -4.00"]}}, "notes_on_the_results": {"doubts": ["Atoms over two bonds from the defect moved by up to 1.2 Å, so the core has shifted or been rebuilt, and the value holds for one defect in each 16 Å of line."]}, "run_times": ["r²SCAN relaxation of the host alone in the dipole's cell, with a search for lower electronic states, in our DFT code (576 atoms): 49 s on one H100.", "a search of a defect's sites and shapes, with the learned potential PET-MAD, 2 runs (576 atoms): 141 to 146 s each on 16 vCPUs (AMD EPYC, Intel Xeon).", "r²SCAN relaxation of the defect in the dipole's cell, with a search for lower electronic states, in our DFT code, 12 runs (576 atoms): 46 to 109 s each on one H100.", "r²SCAN relaxation of the defect in the dipole's cell, with a search for lower electronic states, in our DFT code, 21 runs (576 atoms): 44 to 116 s each on one H200.", "relaxations with a learned potential, and not DFT, 8 runs (576 atoms): 4 to 16 s each on one shared H100.", "r²SCAN relaxation of the host after the guest has left, in the dipole's cell, with a search for lower electronic states, in our DFT code, 6 runs (576 atoms): 59 to 106 s each on one H100.", "HSE06 single point of the defect in the dipole's cell, with a search for lower electronic states, in our DFT code, 3 runs (576 atoms): 100 to 119 s each on one H100.", "HSE06 single point of the host alone in the dipole's cell, with a search for lower electronic states, in our DFT code (576 atoms): 87 s on one H200.", "r²SCAN relaxation of carriers that the clean core traps, in the dipole's cell, with a search for lower electronic states, in our DFT code, 2 runs (576 atoms): 57 to 72 s each on one H200.", "HSE06 single point of carriers that the clean core traps, in the dipole's cell, with a search for lower electronic states, in our DFT code (576 atoms): 92 s on one H200.", "dielectric-dependent r²SCAN hybrid single point of the defect in the dipole's cell, with a search for lower electronic states, in our DFT code (576 atoms): 130 s on one H100.", "dielectric-dependent r²SCAN hybrid single point of the host alone in the dipole's cell, with a search for lower electronic states, in our DFT code (576 atoms): 120 s on one H200.", "r²SCAN relaxation of the host alone in the perfect supercell, with a search for lower electronic states, in our DFT code (576 atoms): 41 s on one H100.", "r²SCAN relaxation of the defect in the perfect supercell, with a search for lower electronic states, in our DFT code, 3 runs (576 atoms): 45 to 90 s each on one H200.", "HSE06 single point of the defect in the perfect supercell, with a search for lower electronic states, in our DFT code (576 atoms): 91 s on one H200.", "HSE06 single point of the host alone in the perfect supercell, with a search for lower electronic states, in our DFT code (576 atoms): 87 s on one H200.", "dielectric-dependent r²SCAN hybrid single point of the defect in the perfect supercell, with a search for lower electronic states, in our DFT code (576 atoms): 111 s on one H200.", "dielectric-dependent r²SCAN hybrid single point of the host alone in the perfect supercell, with a search for lower electronic states, in our DFT code (576 atoms): 114 s on one H200."]}